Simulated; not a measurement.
{"formula": "La2MnIr4As3", "space_group": "P-4m2", "property": "band gap", "method": {"name": "HSE06, without phonons or spin–orbit coupling", "program": "dft", "known_error": "In our tests HSE06 closed several narrow gaps, of up to 0.3 eV, and an optical one of 0.75 eV. A zero can also be false where the real crystal has a lower symmetry."}, "notes": ["The run keeps the crystal's symmetry, so it could miss a gap that needs orbitals or charges to order.", "The remaining notes are on the crystal's structure and ground state.", "r²SCAN can give a metal moments that are too large, or that the real one lacks, and can choose the wrong order."], "values": {"band_gap_eV": 0.0}, "structure": {"cell": {"a": 4.23, "c": 10.332}, "sites": [["La", "2g", 0, 0.5, 0.2482], ["Mn", "1a", 0, 0, 0], ["Ir", "1c", 0.5, 0.5, 0.5], ["Ir", "1d", 0, 0, 0.5], ["Ir", "2g", 0, 0.5, 0.8726], ["As", "1b", 0.5, 0.5, 0], ["As", "2g", 0, 0.5, 0.6368]], "relaxed_in": "r²SCAN", "starting_structure": "a calculated one from the Alexandria database"}, "ground_state": {"method": "r²SCAN", "program": "dft", "energy_above_hull_meV_per_atom": 62, "band_gap_eV": 0.0, "band_gap_with_spin_orbit_eV": 0.0, "magnetic_order": "antiferromagnetic"}, "run_times": {"this_property": ["HSE06 single point with band energies (20 atoms, 75 k-points, bands at 10 k-points, spin-polarised): 2.2 min on 32 vCPUs (AMD EPYC).", "HSE06 single point (20 atoms, 75 k-points, spin-polarised): 2.5 min on 16 vCPUs (AMD EPYC).", "Together these used 1.9 vCPU-hours."]}}